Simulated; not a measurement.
{"formula": "Sr3WO6", "space_group": "Cc", "property": "surface energy and band edges", "of": {"face": "(1 0 -1)", "terminations": ["half a plane of O, with Sr at 0.87 Å beneath it as cut", "half a plane of O, with SrO at 0.52 Å beneath it as cut"]}, "method": {"name": "r²SCAN on a slab", "program": "dft"}, "notes": ["The cut leaves half of one plane on each side, and a face that ends in a whole plane can have very different values.", "The cut breaks 20.1 Sr–O (2.37 to 3.13 Å) and 2.9 W–O (1.89 to 1.94 Å) bonds per nm², for the two new faces together.", "The slab's two sides differ, so its energy and stress are their means, and any pair of numbers is in the order of the terminations.", "The slab is bare and stoichiometric. A learned potential (PET-OMat) chose its cut.", "The values leave out spin–orbit coupling.", "The remaining notes are on the crystal's structure and ground state.", "In a wide-gap oxide of Ti, V, Nb, Ta, Mo or W, the gap in r²SCAN is typically 0 to 15% below the measured edge of absorption, by our tests."], "caution": "Some of these results are doubtful; see the notes after them.", "values": {"mean_surface_energy_J_per_m2": null, "ionisation_energy_eV": null, "electron_affinity_eV": null}, "structure": {"cell": {"a": 10.074, "b": 17.693, "c": 10.182, "beta": 108.66}, "sites": [["Sr", "4a", 0, 0.0674, 0], ["Sr", "4a", 0.0606, 0.259, 0.8729], ["Sr", "4a", 0.0664, 0.1046, 0.3821], ["Sr", "4a", 0.1001, 0.4251, 0.4006], ["Sr", "4a", 0.3269, 0.4051, 0.124], ["Sr", "4a", 0.335, 0.2645, 0.6063], ["Sr", "4a", 0.3382, 0.0918, 0.1838], ["Sr", "4a", 0.4192, 0.223, 0.9697], ["Sr", "4a", 0.4344, 0.0756, 0.5438], ["W", "4a", 0.2027, 0.0846, 0.7504], ["W", "4a", 0.2052, 0.4179, 0.7557], ["W", "4a", 0.2107, 0.2542, 0.2606], ["O", "4a", 0.0429, 0.382, 0.6104], ["O", "4a", 0.049, 0.0235, 0.7591], ["O", "4a", 0.0768, 0.156, 0.6282], ["O", "4a", 0.0905, 0.4148, 0.8762], ["O", "4a", 0.0923, 0.1701, 0.1723], ["O", "4a", 0.1028, 0.3165, 0.1215], ["O", "4a", 0.1184, 0.2708, 0.393], ["O", "4a", 0.1503, 0.4805, 0.1982], ["O", "4a", 0.2006, 0.137, 0.9156], ["O", "4a", 0.2052, 0.0276, 0.5826], ["O", "4a", 0.2728, 0.316, 0.8165], ["O", "4a", 0.3098, 0.4119, 0.6287], ["O", "4a", 0.3197, 0.1755, 0.3923], ["O", "4a", 0.3421, 0.333, 0.3598], ["O", "4a", 0.3403, 0.0122, 0.8515], ["O", "4a", 0.3435, 0.2375, 0.1661], ["O", "4a", 0.3542, 0.4579, 0.9083], ["O", "4a", 0.3646, 0.1434, 0.7425]], "relaxed_in": "r²SCAN", "starting_structure": "a calculated one from the Materials Project", "slab": {"atoms": 300, "thickness_A": 20.6, "surface_cell": {"a": 11.81, "b": 17.69, "gamma": 90.0}}}, "ground_state": {"method": "r²SCAN", "program": "dft", "energy_above_hull_meV_per_atom": 0, "magnetic_order": "none"}, "notes_on_the_results": {"notes": ["As cut, the slab has an electric field inside, from a polar cut or from charge that passes between its sides, and it wasn't relaxed. Another termination of this face needn't have one. Such a field tilts a slab's levels, and makes its energy depend on its thickness. So its figures are unreliable, and none is given as a value."], "on_the_method": {"known_error": "None applies, since it gives no value."}}, "run_times": {"this_property": ["The learned potential PET-OMat, first guess at the structure, which DFT may not use (60 atoms): 21 s on 4 vCPUs (AMD EPYC).", "The learned potential PET-OMat, screening and relaxations of candidate slabs, 9 runs: from 10 s (at most 128 atoms) to 16 min (at most 200 atoms, 7 faces) on 16 vCPUs (AMD EPYC), summing to 46 min.", "r²SCAN single point, 27 runs: from 15 s (60 atoms, 12 k-points) to 25 min (180 atoms, 36 k-points, cell with vacuum) on 16 vCPUs (AMD EPYC), summing to 3.1 h.", "r²SCAN single point, 4 runs (300 atoms, 20 k-points, cell with vacuum): 31 to 42 min each on 32 vCPUs (Intel Xeon), summing to 2.5 h.", "r²SCAN relaxation in a fixed cell, 2 runs (4 k-points, cell with vacuum): 1.8 min (120 atoms, 7 steps) and 5.8 min (180 atoms, 14 steps) on 16 vCPUs (AMD EPYC).", "r²SCAN single point with band energies, 2 runs: 14 s (60 atoms, 8 k-points, bands at 1 k-point) and 7.0 min (180 atoms, 4 k-points, bands at 14 k-points, cell with vacuum) on 16 vCPUs (AMD EPYC).", "HSE06 single point (60 atoms, 8 k-points): 30 s on 32 vCPUs (AMD EPYC).", "Together these used 146 vCPU-hours.", "These runs were for 10 cuts of its faces together."]}}